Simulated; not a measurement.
{"formula": "FeZrSbO6", "space_group": "P312", "property": "Mössbauer parameters", "of": {"nucleus": "121Sb"}, "method": {"name": "r²SCAN", "program": "dft", "known_error": "In our tests its isomer shifts missed 16 measured ones by 0.5 mm/s on average, and its quadrupole couplings missed 83 measured ones of various elements, three of them Sb's, by 10% in the median."}, "notes": ["Those differ slightly, which adds to the error of any difference between the runs, and can by itself fail a check.", "The parameters are for atoms at rest. Velocities are for the γ ray of 37.13 keV. They are calculated without the U, on the structure and in the magnetic order that r²SCAN+U gave. The coupling is eQVzz, for the ground level's tabulated quadrupole moment Q of −543 mb (Stone, IAEA, INDC(NDS)-0833, 2021).", "The hyperfine field rests on the calculated magnetic order, leaves out its orbital and dipolar parts, and isn't given as a value. At Sb in Pd₂MnSb it was 15% too large (Phys. Rev. C 13, OSTI 7362589).", "The isomer shift is against InSb, from the density at the nucleus by a straight line that is fitted to the measured shifts of 16 sites. In our tests that line put InSb itself at +0.47 mm/s, and not at zero. How well it ranks similar crystals hasn't been tested.", "Spin–orbit coupling is left out, which can move the gradients at and beside Sb. In our tests it moved some heavy elements' by next to nothing, and Bi's in Bi₂Se₃ by over half.", "The gradients are those of the magnetic state, whose order, uneven filling of the orbitals or slight distortion can give a site a gradient or an asymmetry that the structure's symmetry forbids.", "The remaining notes are on the crystal's structure and ground state.", "In our tests on oxides, the gap in r²SCAN with a U missed measured ones by 0.5 eV on average, and was about as often too wide as too narrow.", "r²SCAN+U can choose the wrong magnetic order, or give one to a crystal that really has none."], "structure": {"cell": {"a": 5.119, "c": 4.589}, "sites": [["Fe", "1a", 0, 0, 0], ["Zr", "1d", "1/3", "2/3", 0.5], ["Sb", "1e", "2/3", "1/3", 0], ["O", "6l", 0.3395, 0.011, 0.2357]], "relaxed_in": "r²SCAN+U (U = 2.5 eV on Fe)", "starting_structure": "a calculated one, made by putting other elements into a structure from the Materials Project or the Crystallography Open Database and relaxing it with the learned potential PET-OMat"}, "values": {"sites": {"Sb": {"isomer_shift_mm_per_s": 8.24, "quadrupole_coupling_mm_per_s": -1.12, "Vzz_1e21_V_per_m2": 2.55, "asymmetry": 0, "Vzz_axis": "along c", "contact_hyperfine_field_T": null}}}, "ground_state": {"method": "r²SCAN+U", "program": "dft", "energy_above_hull_meV_per_atom": 53, "magnetic_order": "antiferromagnetic"}, "notes_on_the_results": {"notes": ["At Sb the calculation gives a contact hyperfine field of size 5.6 T.", "By Löwdin's projections, Sb's valence shell holds 0.98 s and 1.79 p electrons, of which the p orbital along the axis of Vzz holds 0.58 electrons, and the two across it 0.60 each on average. These counts move charge from anions to cations, so they compare only between sites with like neighbours, and to about 0.03 electron. In our tests an imbalance of under 0.2 electron followed the gradient poorly. In a few test crystals an s electron was worth about −19 mm/s of shift, and a p electron +1."]}, "run_times": {"this_property": ["r²SCAN single point (18 atoms, 48 k-points, spin-polarised): 11 s on 4 vCPUs (AMD EPYC 9R45).", "r²SCAN single point (18 atoms, 256 k-points, spin-polarised): 13 s on 16 vCPUs (AMD EPYC).", "r²SCAN single point with electric field gradients (18 atoms, 256 k-points, spin-polarised): 17 s on 16 vCPUs (AMD EPYC).", "r²SCAN single point (18 atoms, 256 k-points, spin-polarised): 18 s on 16 vCPUs (AMD EPYC).", "Together these used 14 vCPU-minutes."]}}